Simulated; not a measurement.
{"material": "In₀.₀₆₂₅Al₀.₃₇₅Ga₀.₅₆₂₅N/Al₀.₆₈₇₅Ga₀.₃₁₂₅N on GaN(0001)", "family": "junctions of wurtzite nitrides and oxides", "design": {"substrate": "GaN", "face": "0001", "first": "In0.0625Al0.375Ga0.5625N", "second": "Al0.6875Ga0.3125N"}, "junction": "In₀.₀₆₂₅Al₀.₃₇₅Ga₀.₅₆₂₅N/Al₀.₆₈₇₅Ga₀.₃₁₂₅N on GaN(0001)", "substrate": "GaN", "face": "0001", "method": "VASP. Each layer is strained to the substrate's lattice and relaxed in r²SCAN+rVV10. Its band edges are HSE06's, plus the shift that spin–orbit coupling gives the valence edge in r²SCAN. A superlattice of the two, relaxed in r²SCAN, lines them up. An alloy's conduction edge is the centre of its lowest unfolded valley.", "check_against_measurements": {"summary": "Against ten measured wurtzite junctions, all with GaN or ZnO as one side, changes in the barrier for holes were worse than predicting none. That comes from ScAlN on GaN, which missed a second-hand value (Jin et al., 2020, as quoted by Lonergan et al., 2026) by 0.79 eV. Our DFT code gives the same barrier within 0.01, and the cause is unchecked. Scandium was left out of these rules after that was seen. The other nine missed by 0.07 on average, where their measured barriers average only 0.11 and none is over 0.25, so they miss the bar too. Of four barriers for electrons, two came out at about half the measured value, and one at over twice it. Larger barriers are unchecked, and the gaps weren't scored.", "properties": {"barrier for electrons": {"bar": "missed, with only four measured junctions against the six needed, which were 0.18 eV off on barriers that average 0.33", "least_change_taken_as_resolved": "0.35 eV"}, "barrier for holes": {"bar": "missed, with an error in a change of 0.25 eV, or 0.09 without one junction with scandium, where predicting no change has 0.17 and the bar is half of that", "least_change_taken_as_resolved": "0.35 eV"}}, "failed": {"barrier for holes, counting one junction with scandium, which was then left out of the family": "an error in a change of 0.25 eV, against a bar of 0.09 and 0.17 for predicting no change"}}, "limits": "The atoms are at rest and the interfaces abrupt. Each layer is taken as coherent and uniform, whether or not it could be grown so. This method's gaps are mostly too small, by up to about 0.3 eV in cubic III–V compounds, 0.5 in cubic II–VI ones and 0.9 in ZnO, so it can close a narrow gap that is really open. On this polar face the layers' polarisation gives them fields. The barriers are the steps at the interfaces, without those. An alloy's small cell can split its top valence bands without any strain, which lifts its valence edge. The small cell also mixes the valleys, so the conduction edge can lie 0.3 eV above the cell's lowest level, and is then uncertain by about 0.1. The line-up is the mean over two cuts of the alloy's cell, of which the first is shown.", "definition": "A barrier is the step in energy that a carrier meets in passing from the first layer into the second, as the mean of the superlattice's two interfaces. For electrons it is the second layer's conduction edge less the first's, and for holes the first layer's valence edge less the second's.", "barriers_eV": {"HSE06": {"electrons": 0.574, "holes": 0.209}, "HSE06 with spin–orbit coupling": {"electrons": 0.574, "holes": 0.208}}, "alignment_as_calculated": "of type I, with both carriers in the first layer, though its smaller barrier is near enough to zero for the method's error to change the type", "fields_along_0001_in_the_superlattices_layers_MV_per_cm": [-2.7, 2.0], "first_layer": {"material": "In0.0625Al0.375Ga0.5625N", "cell": "one special quasirandom structure of 32 atoms", "unstrained_a_by_Vegards_law_A": 3.174, "mean_strain_in_plane_percent": 0.25, "strain_along_growth_axis_percent": 0.04, "mean_tensile_stress_in_plane_GPa": 1.2, "mean_bond_lengths_A": {"Al–N": 1.903, "Ga–N": 1.952, "In–N": 2.093}, "band_gap_eV": {"HSE06": 3.665, "HSE06 with spin–orbit coupling": 3.664}, "HSE06_valleys_above_conduction_edge_eV": {"Γ": [0.0], "U": [1.84, 1.86, 1.84], "K": [2.49], "M": [2.62, 2.73, 2.62]}, "r2SCAN_splitting_of_top_two_valence_bands_by_strain_and_the_cells_low_symmetry_eV": 0.058, "structure_before_relaxing": {"cell_A": [[6.364, 0.0, 0.0], [-3.182, 5.511, 0.0], [0.0, 0.0, 10.254]], "symbols": ["Al", "N", "Ga", "N", "Ga", "N", "Al", "N", "Ga", "N", "Al", "N", "Ga", "N", "Ga", "N", "Al", "N", "Ga", "N", "Ga", "N", "Al", "N", "Ga", "N", "Al", "N", "Ga", "N", "In", "N"], "positions_A": [[0.0, 1.837, 1.282], [0.0, 1.837, 3.205], [1.591, 0.919, 3.845], [1.591, 0.919, 0.641], [0.0, 1.837, 6.409], [0.0, 1.837, 8.332], [1.591, 0.919, 8.973], [1.591, 0.919, 5.768], [-1.591, 4.593, 1.282], [-1.591, 4.593, 3.205], [0.0, 3.674, 3.845], [0.0, 3.674, 0.641], [-1.591, 4.593, 6.409], [-1.591, 4.593, 8.332], [0.0, 3.674, 8.973], [0.0, 3.674, 5.768], [3.182, 1.837, 1.282], [3.182, 1.837, 3.205], [4.773, 0.919, 3.845], [4.773, 0.919, 0.641], [3.182, 1.837, 6.409], [3.182, 1.837, 8.332], [4.773, 0.919, 8.973], [4.773, 0.919, 5.768], [1.591, 4.593, 1.282], [1.591, 4.593, 3.205], [3.182, 3.674, 3.845], [3.182, 3.674, 0.641], [1.591, 4.593, 6.409], [1.591, 4.593, 8.332], [3.182, 3.674, 8.973], [3.182, 3.674, 5.768]]}, "structure_after_relaxing": {"cell_A": [[6.364, 0.0, 0.0], [-3.182, 5.511, 0.0], [0.0, 0.0, 10.274]], "symbols": ["Al", "N", "Ga", "N", "Ga", "N", "Al", "N", "Ga", "N", "Al", "N", "Ga", "N", "Ga", "N", "Al", "N", "Ga", "N", "Ga", "N", "Al", "N", "Ga", "N", "Al", "N", "Ga", "N", "In", "N"], "positions_A": [[-0.0, 1.833, 1.249], [-0.0, 1.875, 3.152], [1.583, 0.929, 3.827], [1.596, 0.956, 0.64], [0.0, 1.836, 6.43], [-0.0, 1.796, 8.406], [1.604, 0.918, 8.987], [1.581, 0.928, 5.766], [-1.575, 4.607, 1.328], [-1.583, 4.557, 3.281], [-0.0, 3.658, 3.831], [-0.0, 3.643, 0.67], [-1.576, 4.596, 6.367], [-1.496, 4.692, 8.31], [-0.0, 3.686, 8.982], [0.0, 3.651, 5.724], [3.182, 1.819, 1.302], [3.182, 1.86, 3.194], [4.781, 0.929, 3.827], [4.768, 0.956, 0.64], [3.182, 1.819, 6.398], [3.182, 1.694, 8.345], [4.76, 0.918, 8.987], [4.783, 0.928, 5.766], [1.575, 4.607, 1.328], [1.583, 4.557, 3.281], [3.182, 3.662, 3.826], [3.182, 3.64, 0.839], [1.576, 4.596, 6.367], [1.496, 4.692, 8.31], [3.182, 3.679, 9.0], [3.182, 3.664, 5.743]]}}, "second_layer": {"material": "Al0.6875Ga0.3125N", "cell": "one special quasirandom structure of 32 atoms", "unstrained_a_by_Vegards_law_A": 3.127, "mean_strain_in_plane_percent": 1.76, "strain_along_growth_axis_percent": -0.78, "mean_tensile_stress_in_plane_GPa": 8.1, "mean_bond_lengths_A": {"Al–N": 1.91, "Ga–N": 1.959}, "band_gap_eV": {"HSE06": 4.448, "HSE06 with spin–orbit coupling": 4.447}, "HSE06_valleys_above_conduction_edge_eV": {"Γ": [0.0], "U": [1.41, 1.42, 1.42], "K": [1.91], "M": [2.0, 2.0, 2.01]}, "r2SCAN_splitting_of_top_two_valence_bands_by_strain_and_the_cells_low_symmetry_eV": 0.173, "structure_before_relaxing": {"cell_A": [[6.364, 0.0, 0.0], [-3.182, 5.511, 0.0], [0.0, 0.0, 9.967]], "symbols": ["Al", "N", "Al", "N", "Al", "N", "Ga", "N", "Al", "N", "Al", "N", "Al", "N", "Ga", "N", "Al", "N", "Ga", "N", "Al", "N", "Ga", "N", "Ga", "N", "Al", "N", "Al", "N", "Al", "N"], "positions_A": [[0.0, 1.837, 1.246], [0.0, 1.837, 3.115], [1.591, 0.919, 3.738], [1.591, 0.919, 0.623], [0.0, 1.837, 6.229], [0.0, 1.837, 8.098], [1.591, 0.919, 8.721], [1.591, 0.919, 5.607], [-1.591, 4.593, 1.246], [-1.591, 4.593, 3.115], [0.0, 3.674, 3.738], [0.0, 3.674, 0.623], [-1.591, 4.593, 6.229], [-1.591, 4.593, 8.098], [0.0, 3.674, 8.721], [0.0, 3.674, 5.607], [3.182, 1.837, 1.246], [3.182, 1.837, 3.115], [4.773, 0.919, 3.738], [4.773, 0.919, 0.623], [3.182, 1.837, 6.229], [3.182, 1.837, 8.098], [4.773, 0.919, 8.721], [4.773, 0.919, 5.607], [1.591, 4.593, 1.246], [1.591, 4.593, 3.115], [3.182, 3.674, 3.738], [3.182, 3.674, 0.623], [1.591, 4.593, 6.229], [1.591, 4.593, 8.098], [3.182, 3.674, 8.721], [3.182, 3.674, 5.607]]}, "structure_after_relaxing": {"cell_A": [[6.364, 0.0, 0.0], [-3.182, 5.511, 0.0], [0.0, 0.0, 9.993]], "symbols": ["Al", "N", "Al", "N", "Al", "N", "Ga", "N", "Al", "N", "Al", "N", "Al", "N", "Ga", "N", "Al", "N", "Ga", "N", "Al", "N", "Ga", "N", "Ga", "N", "Al", "N", "Al", "N", "Al", "N"], "positions_A": [[0.004, 1.838, 1.248], [0.035, 1.859, 3.147], [1.593, 0.918, 3.724], [1.591, 0.915, 0.702], [0.007, 1.839, 6.196], [0.006, 1.837, 8.085], [1.591, 0.915, 8.723], [1.594, 0.917, 5.628], [-1.595, 4.59, 1.248], [-1.594, 4.591, 3.158], [-0.006, 3.674, 3.734], [-0.038, 3.655, 0.682], [-1.594, 4.593, 6.197], [-1.627, 4.575, 8.096], [-0.005, 3.675, 8.713], [-0.002, 3.676, 5.637], [3.179, 1.844, 1.236], [3.146, 1.863, 3.136], [4.77, 0.925, 3.737], [4.774, 0.959, 0.686], [3.175, 1.842, 6.21], [3.176, 1.878, 8.107], [4.773, 0.921, 8.711], [4.77, 0.919, 5.693], [1.598, 4.586, 1.238], [1.593, 4.552, 3.193], [3.187, 3.672, 3.738], [3.223, 3.655, 0.626], [1.593, 4.585, 6.208], [1.626, 4.57, 8.112], [3.186, 3.674, 8.714], [3.184, 3.672, 5.634]]}}, "superlattice_before_relaxing": {"cell_A": [[6.364, 0.0, 0.0], [-3.182, 5.511, 0.0], [0.0, 0.0, 30.4]], "symbols": ["Al", "N", "Ga", "N", "Ga", "N", "Al", "N", "Ga", "N", "Al", "N", "Ga", "N", "Ga", "N", "Al", "N", "Ga", "N", "Ga", "N", "Al", "N", "Ga", "N", "Al", "N", "Ga", "N", "In", "N", "Al", "N", "Ga", "N", "Ga", "N", "Al", "N", "Al", "N", "Ga", "N", "Ga", "N", "Al", "N", "Al", "N", "Al", "N", "Al", "N", "Ga", "N", "Al", "N", "Al", "N", "Al", "N", "Ga", "N", "Al", "N", "Ga", "N", "Al", "N", "Ga", "N", "Ga", "N", "Al", "N", "Al", "N", "Al", "N", "Al", "N", "Al", "N", "Al", "N", "Al", "N", "Al", "N", "Ga", "N", "Ga", "N", "Al", "N"], "positions_A": [[-0.0, 1.833, 1.249], [-0.0, 1.875, 3.152], [1.583, 0.929, 3.827], [1.596, 0.956, 0.64], [0.0, 1.836, 6.43], [0.0, 1.796, 8.406], [1.604, 0.918, 8.987], [1.581, 0.928, 5.766], [-1.575, 4.607, 1.328], [-1.583, 4.557, 3.281], [0.0, 3.658, 3.831], [0.0, 3.643, 0.67], [-1.576, 4.596, 6.367], [-1.496, 4.692, 8.31], [-0.0, 3.686, 8.982], [0.0, 3.651, 5.724], [3.182, 1.819, 1.302], [3.182, 1.86, 3.194], [4.781, 0.929, 3.827], [4.768, 0.956, 0.64], [3.182, 1.819, 6.398], [3.182, 1.694, 8.345], [4.76, 0.918, 8.987], [4.783, 0.928, 5.766], [1.575, 4.607, 1.328], [1.583, 4.557, 3.281], [3.182, 3.662, 3.826], [3.182, 3.64, 0.839], [1.576, 4.596, 6.367], [1.496, 4.692, 8.31], [3.182, 3.679, 9.0], [3.182, 3.664, 5.743], [-0.0, 1.833, 11.523], [-0.0, 1.875, 13.425], [1.583, 0.929, 14.1], [1.596, 0.956, 10.914], [-1.575, 4.607, 11.601], [-1.583, 4.557, 13.554], [0.0, 3.658, 14.104], [0.0, 3.643, 10.944], [3.182, 1.819, 11.576], [3.182, 1.86, 13.468], [4.781, 0.929, 14.1], [4.768, 0.956, 10.914], [1.575, 4.607, 11.601], [1.583, 4.557, 13.554], [3.182, 3.662, 14.1], [3.182, 3.64, 11.112], [0.004, 1.838, 16.659], [0.035, 1.859, 18.557], [1.593, 0.918, 19.134], [1.591, 0.915, 16.113], [0.007, 1.839, 21.606], [0.006, 1.837, 23.495], [1.591, 0.915, 24.133], [1.594, 0.917, 21.039], [-1.595, 4.59, 16.658], [-1.594, 4.591, 18.568], [-0.006, 3.674, 19.145], [-0.038, 3.655, 16.092], [-1.594, 4.593, 21.607], [-1.627, 4.575, 23.507], [-0.005, 3.675, 24.124], [-0.002, 3.676, 21.047], [3.179, 1.844, 16.647], [3.146, 1.863, 18.547], [4.77, 0.925, 19.147], [4.774, 0.959, 16.096], [3.175, 1.842, 21.621], [3.176, 1.878, 23.518], [4.773, 0.921, 24.121], [4.77, 0.919, 21.104], [1.598, 4.586, 16.648], [1.593, 4.552, 18.604], [3.187, 3.672, 19.149], [3.223, 3.655, 16.037], [1.593, 4.585, 21.618], [1.626, 4.57, 23.522], [3.186, 3.674, 24.124], [3.184, 3.672, 21.045], [0.004, 1.838, 26.652], [0.035, 1.859, 28.55], [1.593, 0.918, 29.127], [1.591, 0.915, 26.106], [-1.595, 4.59, 26.651], [-1.594, 4.591, 28.562], [-0.006, 3.674, 29.138], [-0.038, 3.655, 26.085], [3.179, 1.844, 26.64], [3.146, 1.863, 28.54], [4.77, 0.925, 29.14], [4.774, 0.959, 26.09], [1.598, 4.586, 26.641], [1.593, 4.552, 28.597], [3.187, 3.672, 29.142], [3.223, 3.655, 26.03]]}, "superlattice_after_relaxing": {"cell_A": [[6.364, 0.0, 0.0], [-3.182, 5.511, 0.0], [0.0, 0.0, 30.4]], "symbols": ["Al", "N", "Ga", "N", "Ga", "N", "Al", "N", "Ga", "N", "Al", "N", "Ga", "N", "Ga", "N", "Al", "N", "Ga", "N", "Ga", "N", "Al", "N", "Ga", "N", "Al", "N", "Ga", "N", "In", "N", "Al", "N", "Ga", "N", "Ga", "N", "Al", "N", "Al", "N", "Ga", "N", "Ga", "N", "Al", "N", "Al", "N", "Al", "N", "Al", "N", "Ga", "N", "Al", "N", "Al", "N", "Al", "N", "Ga", "N", "Al", "N", "Ga", "N", "Al", "N", "Ga", "N", "Ga", "N", "Al", "N", "Al", "N", "Al", "N", "Al", "N", "Al", "N", "Al", "N", "Al", "N", "Al", "N", "Ga", "N", "Ga", "N", "Al", "N"], "positions_A": [[0.008, 1.843, 1.273], [0.005, 1.884, 3.168], [1.588, 0.931, 3.808], [1.594, 0.956, 0.673], [-0.0, 1.84, 6.415], [-0.001, 1.798, 8.406], [1.603, 0.922, 8.989], [1.584, 0.93, 5.759], [-1.591, 4.59, 1.287], [-1.592, 4.554, 3.257], [0.001, 3.667, 3.818], [-0.003, 3.637, 0.652], [-1.574, 4.602, 6.37], [-1.496, 4.694, 8.321], [0.0, 3.686, 8.985], [-0.0, 3.661, 5.72], [3.176, 1.843, 1.282], [3.179, 1.886, 3.182], [4.778, 0.932, 3.798], [4.772, 0.958, 0.737], [3.183, 1.821, 6.393], [3.182, 1.696, 8.35], [4.761, 0.921, 8.991], [4.781, 0.93, 5.754], [1.593, 4.581, 1.291], [1.593, 4.551, 3.26], [3.183, 3.671, 3.835], [3.186, 3.634, 0.657], [1.575, 4.603, 6.367], [1.496, 4.695, 8.319], [3.181, 3.68, 9.006], [3.183, 3.67, 5.752], [0.0, 1.834, 11.539], [0.001, 1.873, 13.453], [1.586, 0.923, 14.129], [1.594, 0.96, 10.924], [-1.575, 4.611, 11.605], [-1.582, 4.56, 13.562], [-0.005, 3.662, 14.122], [-0.0, 3.643, 10.957], [3.18, 1.819, 11.585], [3.179, 1.856, 13.483], [4.776, 0.928, 14.126], [4.768, 0.959, 10.927], [1.573, 4.61, 11.611], [1.581, 4.558, 13.575], [3.186, 3.662, 14.099], [3.181, 3.641, 11.127], [0.003, 1.84, 16.648], [0.035, 1.858, 18.542], [1.592, 0.914, 19.122], [1.587, 0.917, 16.096], [0.007, 1.837, 21.607], [0.006, 1.836, 23.495], [1.592, 0.914, 24.144], [1.594, 0.914, 21.027], [-1.593, 4.58, 16.627], [-1.592, 4.586, 18.541], [-0.007, 3.672, 19.139], [-0.039, 3.641, 16.022], [-1.594, 4.591, 21.609], [-1.627, 4.574, 23.507], [-0.005, 3.673, 24.136], [-0.002, 3.674, 21.039], [3.177, 1.842, 16.637], [3.145, 1.859, 18.532], [4.77, 0.92, 19.138], [4.775, 0.959, 16.085], [3.175, 1.84, 21.619], [3.176, 1.877, 23.516], [4.773, 0.92, 24.132], [4.77, 0.916, 21.095], [1.592, 4.576, 16.622], [1.59, 4.546, 18.579], [3.187, 3.67, 19.136], [3.22, 3.644, 16.009], [1.594, 4.583, 21.621], [1.626, 4.568, 23.523], [3.187, 3.672, 24.133], [3.184, 3.671, 21.032], [0.005, 1.836, 26.671], [0.036, 1.856, 28.566], [1.593, 0.921, 29.161], [1.592, 0.915, 26.115], [-1.596, 4.591, 26.671], [-1.594, 4.595, 28.581], [-0.006, 3.672, 29.159], [-0.037, 3.654, 26.098], [3.179, 1.843, 26.66], [3.147, 1.861, 28.558], [4.772, 0.928, 29.176], [4.774, 0.959, 26.1], [1.599, 4.588, 26.665], [1.594, 4.555, 28.62], [3.189, 3.671, 29.165], [3.223, 3.654, 26.04]]}, "run_times": ["r²SCAN+rVV10 relaxation of a strained layer in VASP, 2 runs (32 atoms): 817 to 1,197 s each on 16 vCPUs (AMD EPYC).", "r²SCAN and HSE06 levels of a strained layer in VASP, 2 runs (32 atoms): 1,006 to 1,579 s each on 16 vCPUs (AMD EPYC, Intel Xeon).", "r²SCAN levels of a strained layer, without and with spin–orbit coupling, in VASP, 2 runs (32 atoms): 559 to 943 s each on 16 vCPUs (AMD EPYC, Intel Xeon).", "r²SCAN relaxation of the superlattice in VASP, 2 runs (96 atoms): 2,011 to 2,564 s each on 60 vCPUs (AMD EPYC)."]}